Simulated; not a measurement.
{"formula": "LaPt2GeSb", "space_group": "P2_1/m", "property": "relaxed structure and formation energy", "method": {"name": "r²SCAN", "program": "our DFT code", "known_error": "On compounds other than oxides and halides in our tests, it missed measured formation enthalpies by 0.06 eV per atom and volumes by 1.6% on average. Its competing phases and elements may have used any of our builds. Put on one zero, their energies agreed within 0.13 meV per atom in nine of ten, but about one magnetic run in fifty ended in another state."}, "notes": ["A learned potential took the relaxation's first steps, and DFT finished it. No distortion of lower symmetry was looked for, except any that an order of spins or orbitals brings, so the crystal may be unstable against one.", "The values with spin–orbit coupling rest on a further run, with no atom moved. All the others leave it out. In our tests on six compounds, our DFT code and VASP differed by 0.01 eV per atom on average in the coupling's effect on the formation energy.", "The hull is built from a list of measured and predicted phases of these elements, in the same method. Most of those were relaxed by a learned potential and then loosely by DFT, which in a few left the potential's cell as it was.", "In our tests the cohesive energies of 22 transition metals missed by 0.4 eV per atom on average, and a compound carries its elements' errors in proportion.", "The states at the Fermi level are averaged over about 0.1 eV.", "A label such as Pt1 counts that element's sites, in the structure's order."], "values": {"formation_energy_eV_per_atom": -1.036, "energy_above_hull_meV_per_atom": 0, "cohesive_energy_eV_per_atom": 5.38, "band_gap_eV": 0.0, "states_at_fermi_level_per_eV_per_atom": 0.38, "unenhanced_sommerfeld_coefficient_mJ_per_K2_per_mol_of_atoms": 0.88, "density_g_per_cm3": 11.37, "volume_Å3_per_atom": 21.14, "magnetic_order": "none", "formation_energy_with_spin_orbit_eV_per_atom": -1.014, "band_gap_with_spin_orbit_eV": 0.0, "states_at_fermi_level_with_spin_orbit_per_eV_per_atom": 0.38, "dimensions_of_bonding": 3, "is_polar": false, "nearest_neighbours_Å": {"Pt–Ge": 2.51, "Pt–Sb": 2.64, "La–Pt": 3.25}, "neighbours": {"La": "9 Pt at 3.25 to 3.71 Å, 4 Ge (2 at 3.33 and 2 at 3.34 Å) and 4 Sb (2 at 3.40 and 2 at 3.52 Å) [1 more Sb at 4.06 Å]", "Pt1": "4 Ge (2 at 2.51, 1 at 2.52 and 1 at 2.53 Å), 1 Sb at 2.64 Å and 5 La (2 at 3.48, 2 at 3.50 and 1 at 3.53 Å)", "Pt2": "4 Sb (2 at 2.67, 1 at 2.69 and 1 at 2.70 Å), 2 Pt at 2.92 Å and 4 La (1 at 3.25, 2 at 3.54 and 1 at 3.71 Å) [2 more Pt at 3.55 Å]", "Ge": "4 Pt (2 at 2.51, 1 at 2.52 and 1 at 2.53 Å), 4 Ge (2 at 3.21 and 2 at 3.23 Å) and 4 La (2 at 3.33 and 2 at 3.34 Å)", "Sb": "5 Pt at 2.64 to 2.70 Å and 4 La (2 at 3.40 and 2 at 3.52 Å) [1 more La at 4.06 Å]"}, "lowest_mixture_of_other_formulas": [{"formula": "LaPt2Ge2", "space_group": "P2_1/c", "share_of_atoms": 0.48, "formation_energy_eV_per_atom": -1.045, "structure_is_from": "the Materials Project"}, {"formula": "LaPtSb", "space_group": "P6_3mc", "share_of_atoms": 0.264, "formation_energy_eV_per_atom": -1.339, "structure_is_by_analogy": true}, {"formula": "PtSb2", "space_group": "Pa-3", "share_of_atoms": 0.168, "formation_energy_eV_per_atom": -0.53, "structure_is_from": "the Materials Project"}, {"formula": "La2Pt8Ge", "space_group": "Amm2", "share_of_atoms": 0.088, "formation_energy_eV_per_atom": -0.949, "structure_is_from": "OQMD"}], "energy_above_that_mixture_meV_per_atom": -9}, "structure": {"cell": {"a": 4.559, "b": 4.537, "c": 10.221, "beta": 91.4}, "sites": [["La", "2e", 0.2363, 0.25, 0.2609], ["Pt", "2e", 0.2533, 0.25, 0.6063], ["Pt", "2e", 0.7993, 0.25, 0.0051], ["Ge", "2e", 0.7483, 0.25, 0.4999], ["Sb", "2e", 0.2899, 0.25, 0.8646]], "relaxed_in": "r²SCAN", "before_relaxation": {"source": "a guess, made by putting other elements into another crystal's structure, and relaxing or resizing it with learned potentials", "space_group": "P-1", "cell": {"a": 4.575, "b": 4.627, "c": 10.097, "alpha": 91.34, "beta": 90.37, "gamma": 90.7}, "sites": [["La", "2i", 0.2469, 0.2341, 0.2599], ["Pt", "2i", 0.2468, 0.8193, 0.0128], ["Pt", "2i", 0.2509, 0.2546, 0.608], ["Ge", "2i", 0.2508, 0.7509, 0.5007], ["Sb", "2i", 0.2531, 0.3106, 0.8719]]}}, "notes_on_the_results": {"notes": ["The crystal's relaxation began in space group P-1 with 10 atoms in the primitive cell, and ended within 0.03 Å of the higher symmetry of space group P2_1/m.", "The formation energy is relative to double hcp La, fcc Pt, diamond Ge and rhombohedral Sb.", "No other structure of this formula was found to lie lower.", "No lower state came from starting with parallel spins."]}, "run_times": {"relaxation_and_ground_state": ["The learned potential PET-MAD, first guess at the structure, which DFT may not use (10 atoms): 11 s on 4 vCPUs (AMD EPYC).", "Our DFT code, r²SCAN single point (10 atoms, 50 k-points, spin-polarised): 19 s on 4 vCPUs (AMD EPYC).", "Our DFT code, r²SCAN single point, 3 runs (10 atoms, 160 k-points, light settings): from 8 s to 15 s (spin-polarised) on 16 vCPUs (AMD EPYC), summing to 37 s.", "Our DFT code, r²SCAN relaxation, 2 runs (10 atoms): 30 s (192 k-points, 8 steps) and 32 s (432 k-points, 4 steps) on 16 vCPUs (AMD EPYC).", "Our DFT code, r²SCAN single point with band energies (10 atoms, 210 k-points, bands at 544 k-points): 29 s on 16 vCPUs (AMD EPYC).", "Our DFT code, r²SCAN single point with density of states (10 atoms, 112 k-points, 896-point k-mesh for the density of states): 19 s on 16 vCPUs (AMD EPYC).", "Our DFT code, r²SCAN+SOC single point with density of states (10 atoms, 112 k-points, 896-point k-mesh for the density of states): 1.7 min on 16 vCPUs (AMD EPYC).", "Together these used 69 vCPU-minutes."]}}